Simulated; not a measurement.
{"formula": "WRh4Ir2", "space_group": "C2/m", "property": "orbital make-up of the electronic states", "method": {"name": "r²SCAN, with Löwdin's projections of the states", "program": "our DFT code", "known_error": "In our tests on 61 crystals, our DFT code and VASP agreed within 0.05 eV on a centre and 1 point on a share nine times in ten, but another choice of orbitals often changes a share by 10 to 60% of itself, and typically moves a centre by 0.1 eV, or by 0.3 for an early metal's d and 0.7 for a metal's p."}, "notes": ["Our DFT code projects the states on free atoms' orbitals, made orthogonal by Löwdin's method, and our own script averages over energy, so counts and shares are approximate.", "A shell's centre is the mean energy of the middle 80% of its filled states, over all its element's atoms, and its marks are the means around their 10% and 90% points. Its count includes its share of the bonds, so a formally empty shell has one too.", "Energies are from the Fermi level, and states are counted down to −12 eV, or −17 for W 5d. A shell may have gaps between its marks, so its centre is a mean and needn't be a level. Weight in a distant band can pull a mark far out, and the centre too.", "Densities of states are of both spins, and are converged to about 5%, except beside narrow peaks and in dips. Those at the Fermi level are averaged over about 0.1 eV, so beside a steep edge they take in its tail.", "The rest of the states lies in shells that aren't named, such as most elements' outer s, or in no orbital, as between the atoms. Most metals' empty p shells aren't projected on, so their neighbours' counts and shares take in part of that weight.", "These states are calculated without spin–orbit coupling, which would split Ir 5d and W 5d."], "values": {"filled_shells": {"W 5d": {"electrons_per_atom": 4.7, "centre_eV": -3.65, "lower_mark_eV": -6.3, "upper_mark_eV": -0.8}, "Rh 4d": {"electrons_per_atom": 8.2, "centre_eV": -3.09, "lower_mark_eV": -5.7, "upper_mark_eV": -0.7}, "Ir 5d": {"electrons_per_atom": 7.8, "centre_eV": -3.68, "lower_mark_eV": -6.1, "upper_mark_eV": -0.9}}, "states_at_the_fermi_level_per_eV_per_atom": 0.89, "mean_states_per_eV_per_atom_in_ranges_from_the_fermi_level": {"−1.5 to 0 eV": 1.11, "−0.3 to 0 eV": 0.94, "0 to 0.3 eV": 0.82, "0 to 1.5 eV": 0.84}, "shares_at_the_fermi_level_percent": {"Rh 4d": 59, "Ir 5d": 25, "W 5d": 8, "the rest": 7}, "states_at_the_fermi_level_per_eV_per_atom_of_its_element": {"W 5d": 0.51, "Rh 4d": 0.92, "Ir 5d": 0.77}}, "structure": {"cell": {"a": 8.557, "b": 3.844, "c": 6.076, "beta": 98.35}, "sites": [["W", "2a", 0, 0, 0], ["Rh", "4i", 0.1441, 0, 0.4217], ["Rh", "4i", 0.4326, 0, 0.283], ["Ir", "4i", 0.2875, 0, 0.8589]], "relaxed_in": "r²SCAN", "starting_structure": "a calculated one from the Alexandria database"}, "ground_state": {"method": "r²SCAN", "program": "our DFT code", "energy_above_hull_meV_per_atom": 36, "magnetic_order": "none"}, "notes_on_the_results": {"notes": ["Within 1.5 eV of the Fermi level the density of states, per eV and atom and averaged over about 0.1 eV, is highest (1.37) at −1.35 eV. Within 1.5 eV of the Fermi level it is lowest (0.58) at +1.45 eV."]}, "run_times": {"this_property": ["Our DFT code, r²SCAN single point with density of states (7 atoms, 600 k-points, 3,971-point k-mesh for the density of states): 35 s on 16 vCPUs (AMD EPYC)."]}}